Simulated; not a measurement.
{"film": "amorphous InGaZnO₄ of low density (5.53 g/cm³)", "defect": "two H in an oxygen vacancy", "method": "Plane-wave PAW DFT in VASP 6.6.1, with the potentials In_d, Ga_d_GW, Zn, O and H, at 450 eV, in a periodic amorphous cell of about 72 metal atoms, made self-consistent at the one k-point (¼, ¼, ¼). Each run begins with a rough one in PBEsol, which in a charged cell gives a BRMIX warning, as it starts from neutral atoms. Every run is a single point at a structure that r²SCAN relaxed in our DFT code, in a cell that a learned potential had quenched. A defect's structure is a minimum from a search about one site. It needn't be the lowest there, nor its charge the stable one. The cell has one defect for about 100 O, and a uniform background cancels any charge. Its O are matched to the perfect film's by the least movement, which also names any vacant site, and a distance from the defect is from the nearest of that site and its H. r²SCAN and LAK are meta-GGAs, and HSE06 is a screened hybrid. A quadrupole coupling, as NMR sees it, is C_Q = eQV_zz/h, where V_zz is the largest principal value in size of the electric field gradient at the nucleus, with the atoms at rest and no spin. η is that tensor's asymmetry, from 0 to 1, and near 1 the sign of C_Q means little. Q is 2.85783 for ²H, −25.58 for ¹⁷O, 772 for ¹¹⁵In, 107 for ⁷¹Ga and 122 for ⁶⁷Zn, in mb (Pyykkö, Mol. Phys. 116, 1328, 2018), the last good to 8%. The cores are frozen, so their polarisation is left out. The atoms described are any H, any hydroxyl's O, the nearest metal to any H on metal and, where electrons are trapped, the nearby metal or pair of metals whose spheres gain most s electrons in r²SCAN. Beside an H, those must also match the metals that hold the electrons in our DFT code. If that leaves no O or no metal, the most changed one is added, which is that within 4 Å whose 1s level the defect moves most, up or down. In, Ga and Zn count as bonded to O within 2.65, 2.35 and 2.5 Å, and to H within 2.45, 2.2 and 2.25, and H to O within 1.3.", "film's_making": "The film is modelled by 8 cubic, periodic and stoichiometric cells of 168 atoms, with no surface and no hydrogen of their own. A learned potential cooled each from a melt, at 10 K/ps from 1,900 to 700 K, in a swollen box that it then released, which left it less dense, with wider voids. r²SCAN relaxed the cells to zero pressure, though a cube keeps a shear stress of about 1 GPa, and aged them: it put a vacancy (neutral, and +2) or a proton at each O, or a hydride beside each metal atom, relaxed, undid that and relaxed again, and kept any form that was over 0.04 eV lower with no O–O or metal–metal bond. A wider search can still find lower ones. A sputtered or ALD film isn't made so, and its structure may differ.", "known_errors": "Against PySCF's r²SCAN with all electrons in 11 small molecules, the gradients at In, Ga and Zn were on average 10 to 12% too small with the usual potentials, and 2 to 4% with semicore ones, which free the next s and p shells. With either they were about 4% too small at O, and 3% too large at H. In four cells of amorphous InGaZnO₄, semicore potentials raised In's by 10%, Ga's by 9% and Zn's by 4%. No value here is corrected for that. In five defects' cells with the usual potentials, a cutoff of 600 eV or four k-points moved an element's in r²SCAN by under 1% on average. No larger cell was tried, and no second code has repeated a film.", "lab_check": "Against seven measured couplings of Zn, Ga and O in crystalline oxides and hydroxides, r²SCAN's median miss was 20%, which misses our bar of 15%, LAK's 20% and HSE06's 18%. r²SCAN's were 20 to 26% too small at three Ga, 43% at the one Zn, and up to 17% too large at three O. With semicore potentials, which we tried afterwards, its median miss was 18%. We found none at In or H, or in a film.", "series": "Quadrupole couplings: pairs of H in oxygen vacancies in amorphous InGaZnO₄ of low density (5.53 g/cm³)", "cell": {"name": "cell 6, site 156", "atoms_with_no_defect": "In24 Ga24 Zn24 O96", "side_Å": 13.27, "film's_density_g/cm³": 5.53}, "charge": "0", "hydrogen_is": "two H on metals", "metals_about_the_vacant_site_in_the_perfect_film": "In4", "atoms_within_4_Å_of_the_defect_or_described_below,_by_their_numbers_in_this_cell,_xyz_in_Å": "the vacant site: 0.07 0.08 -0.61; H 167: 0.00 0.00 0.00; H 168: 1.36 -0.78 -2.03; In 23: 1.18 1.03 -2.13; Zn 61: 2.56 -2.11 -1.66; In 19: 0.68 1.23 1.25; O 131: -0.96 1.15 -1.80; In 22: -0.42 -1.76 0.64; In 5: -2.27 0.88 -0.24; O 117: 1.00 -0.81 2.10; O 73: 2.23 -2.36 -3.72; O 101: 1.95 1.81 -0.33; O 107: -2.32 -0.92 0.71; O 113: 3.36 0.86 -2.72; O 142: -1.23 2.23 0.94; O 94: 1.68 -2.50 0.05; Zn 53: 3.29 -0.64 -4.05; O 133: -0.75 -3.00 -1.02; Ga 33: 2.59 -1.53 1.35; O 137: 3.73 -0.49 0.42; O 95: -0.35 -1.14 -5.01; O 89: 4.53 -2.19 -1.62; O 85: 0.60 2.10 -3.93; Zn 56: 4.15 1.05 -0.80; Zn 58: -1.35 2.08 -3.37; In 3: 0.50 -3.03 -4.92; Zn 67: 0.94 -4.28 -0.67; O 143: 2.39 0.06 -5.62; O 158: 1.14 2.27 2.91; O 82: 2.37 -4.51 -1.99; Ga 47: -1.89 -2.97 -2.46; In 10: 0.39 0.75 -5.56", "about_this_form": ["This form is a minimum in r²SCAN, but not in HSE06. Relaxing it in HSE06 in our DFT code led to another structure, with a move of 0.6 Å and a formation energy about 0.1 eV lower. All values here, HSE06's included, are at r²SCAN's structure.", "The perfect film here is a lower form of the cell, to which the search for this defect led."], "nuclei": [{"nucleus": "²H of atom 167", "is": "an H on metal", "neighbours_(and_how_many_O_each_metal_has)": "In at 1.88 Å (4 O), In at 1.92 Å (5 O), In at 2.45 Å (4 O); nearest O at 2.34 and 2.46 Å", "C_Q_MHz": {"r²SCAN": 0.039, "LAK": 0.041, "HSE06": 0.041}, "η": {"r²SCAN": 0.45, "LAK": 0.45, "HSE06": 0.43}}, {"nucleus": "²H of atom 168", "is": "an H on metal", "neighbours_(and_how_many_O_each_metal_has)": "In at 1.81 Å (4 O), Zn at 1.83 Å (4 O); nearest O at 2.47 and 2.67 Å", "C_Q_MHz": {"r²SCAN": 0.064, "LAK": 0.066, "HSE06": 0.066}, "η": {"r²SCAN": 0.12, "LAK": 0.12, "HSE06": 0.13}}, {"nucleus": "¹⁷O of atom 137", "is": "the most changed O within 4 Å", "neighbours_(and_how_many_O_each_metal_has)": "Ga at 1.80 Å (4 O), Ga at 1.90 Å (4 O), Zn at 2.01 Å (5 O)", "from_the_defect_Å": 3.42, "in_the_perfect_film": "Ga at 1.83 Å (4 O), Zn at 1.91 Å (4 O), Ga at 1.92 Å (4 O)", "moved_from_there_Å": 0.25, "in_the_perfect_film_in_r²SCAN": {"C_Q_MHz": 5.56, "η": 0.5}, "C_Q_MHz": {"r²SCAN": 5.14, "LAK": 4.83, "HSE06": 5.31}, "η": {"r²SCAN": 0.69, "LAK": 0.69, "HSE06": 0.69}}, {"nucleus": "¹¹⁵In of atom 19", "is": "the nearest metal to an H on metal", "neighbours": "O at 2.02, 2.10, 2.18 and 2.23 Å; H at 1.88 Å; nearest metal In at 3.24 Å", "from_the_defect_Å": 1.88, "in_the_perfect_film": "O at 2.04, 2.10, 2.12, 2.14 and 2.28 Å; nearest metal In at 3.18 Å", "moved_from_there_Å": 0.06, "in_the_perfect_film_in_r²SCAN": {"C_Q_MHz": -149, "η": 0.76}, "C_Q_MHz": {"r²SCAN": -291, "LAK": -290, "HSE06": -304}, "η": {"r²SCAN": 0.24, "LAK": 0.24, "HSE06": 0.24}}, {"nucleus": "¹¹⁵In of atom 23", "is": "the nearest metal to an H on metal", "neighbours": "O at 2.11, 2.17, 2.18 and 2.27 Å; H at 1.81 Å; nearest metal Zn at 3.00 Å", "from_the_defect_Å": 1.81, "in_the_perfect_film": "O at 2.14, 2.15, 2.16, 2.23, 2.25 and 2.61 Å; nearest metal Zn at 2.95 Å", "moved_from_there_Å": 0.51, "in_the_perfect_film_in_r²SCAN": {"C_Q_MHz": 291, "η": 0.47}, "C_Q_MHz": {"r²SCAN": 107, "LAK": 107, "HSE06": 111}, "η": {"r²SCAN": 0.79, "LAK": 0.81, "HSE06": 0.82}}], "other_atoms_within_4_Å": {"columns": "the atom (and its neighbours), its distance from the defect in Å, C_Q in MHz in the perfect film in r²SCAN, the same here in r²SCAN, LAK and HSE06, and η here in r²SCAN", "rows": ["Zn 61 (4 O and 1 H, was 4 O) 1.83 27.1 23.8 24.5 24.3 0.55", "O 131 (In2Zn) 1.90 2.35 4.60 -4.14 4.88 0.94", "In 22 (5 O and 1 H, was 6 O) 1.92 112 143 139 154 0.37", "In 5 (4 O and 1 H, was 5 O) 2.45 276 -215 -210 -225 0.92", "O 117 (In2GaZn) 2.46 2.53 2.45 2.41 2.44 0.15", "O 73 (InGaZn2) 2.47 4.05 3.31 3.08 3.49 0.64", "O 101 (In3Zn) 2.57 -1.75 3.15 2.92 3.35 0.47", "O 107 (In2Zn) 2.59 4.60 4.55 4.00 4.86 0.49", "O 113 (In2Zn2) 2.67 1.47 1.62 1.46 1.68 0.74", "O 142 (In2Ga) 2.72 4.65 5.27 4.93 5.40 0.19", "O 94 (InGaZn2) 2.72 4.05 3.43 3.25 3.57 0.51", "Zn 53 (4 O) 2.80 13.2 11.8 11.9 11.9 0.68", "O 133 (InGaZn2) 3.21 -4.00 -3.38 -3.22 -3.50 0.54", "Ga 33 (4 O) 3.30 20.7 18.7 18.7 19.4 0.50", "O 95 (In2Ga) 3.45 4.97 5.10 4.55 5.42 0.05", "O 89 (InGaZn) 3.50 5.57 5.71 5.29 5.95 0.23", "O 85 (In3Zn) 3.53 2.43 2.56 2.46 2.73 0.13", "Zn 56 (5 O, was 4 O) 3.56 -20.6 -15.8 -16.2 -16.3 0.71", "Zn 58 (4 O) 3.69 34.0 -24.4 -24.6 -25.7 0.81", "In 3 (5 O) 3.76 141 161 159 172 0.27", "Zn 67 (5 O) 3.78 7.3 -6.4 -6.4 -6.3 0.97", "O 143 (InGaZn) 3.82 5.12 5.47 5.03 5.72 0.50", "O 158 (In2Zn) 3.86 5.46 5.19 4.73 5.45 0.44", "O 82 (GaZn3) 3.87 2.92 4.12 3.79 4.28 0.69", "Ga 47 (4 O) 3.94 -13.9 -11.9 -11.9 -12.4 0.78", "In 10 (5 O) 3.96 -175 -158 -156 -169 0.41"]}, "run_times": ["r²SCAN ground state, with core levels and field gradients, in VASP, 2 runs (168 to 169 atoms): 744 to 884 s each on 16 vCPUs (AMD EPYC).", "LAK ground state, with core levels and field gradients, in VASP (169 atoms): 1,156 s on 16 vCPUs (AMD EPYC).", "HSE06 ground state, with core levels and field gradients, in VASP (169 atoms): 3,114 s on 16 vCPUs (AMD EPYC)."]}